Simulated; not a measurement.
{"conductor": "Ir (fcc)", "boundary": "Σ7 (321)[-111] symmetric tilt boundary", "disorientation_deg": 38.2, "guest": "H", "series": ["The resistance that guests add to the Σ7 (321)[-111] symmetric tilt boundary of Ir (fcc)", "The resistance that H adds to conductors' grain boundaries"], "method": "Landauer transmission at zero bias between two semi-infinite perfect crystals, from plane-wave PAW DFT in our DFT code, in r²SCAN, PBEsol, LAK (the meta-GGA of Lebeda, Aschebrock and Kümmel) and PBEsol+SOC (with spin–orbit coupling), all on one structure. The junction's potential comes from a slab of 95 atoms, with about 15 Å or more of each crystal, k-points that span 38 Å or more, a Gaussian smearing of 0.1 eV and no search for lower electronic states. Each crystal's potential comes from a bulk run of its own. The plane waves fade out smoothly around 570 eV in r²SCAN, 480 eV in PBEsol, 570 eV in LAK and 480 eV in PBEsol+SOC. The conductance per area, G, is averaged over the electrons' energies at 300 K, with the atoms at rest, and is summed over 623 inequivalent k-points in r²SCAN, which the program refined. With G₁ and G₂ the perfect crystals' ballistic conductances, the specific resistance is 1/G − (1/G₁ + 1/G₂)/2, a formula that takes the arriving electrons' directions to be randomised. 1 fΩ m² is 10⁻¹⁵ Ω m². Those sizes and methods are of the cell with 3.62 guests per nm². The clean boundary has the same cutoffs, in its own repeat.", "structure_found_by": "The clean boundary is flat, ordered and at 0 K. 1,725 trials on interatomic potentials, ranked by the learned potential PET-MAD, proposed its forms. r²SCAN relaxed the best in a periodic bicrystal, whose boundaries are about 13 Å apart, and this is the lowest that ended soundly, or the simplest that ties with it. It was then set between two perfect crystals at r²SCAN's lattice, which were held at the offset of that bicrystal's grains, and r²SCAN relaxed the 19 Å between them again, in a slab with about 7 Å or more of each. At 1.21 guests per nm², a learned potential proposed the guest's sites, r²SCAN relaxed 7 of them, and the lowest sound one was taken. Each denser cell starts from that site in a smaller repeat, with no new search, so it needn't be the lowest form at its coverage, and whether it would form wasn't calculated. Every cell was relaxed as a bicrystal with guests at one of its two boundaries, whose grains could part and slide, and then between perfect crystals as the clean one was. The guests are an ordered array, and not a random one. The dilute guest had no moment over 0.1 μB, so no cell has spin.", "tests": "On 15 ordered grain boundaries in 11 conductors, 25 Å of each crystal in the slab changed the resistance by at most 0.5%. Relaxing a region about 10 Å thicker around each of those boundaries changed its resistance by at most 2%. As a second code, SIESTA with TBtrans repeated 200 of our smaller ordered boundaries in PBEsol, on the same structures and by the same formula. Of those, 95 had a guest, and 183 were drawn at random. It gave no result on 2 more. Our DFT code's whole resistance differed from SIESTA's by a median 1.3%, and by at most 20%. In seven null tests, in which the guest was the host's own atom in a shaken supercell, the resistance came within 1.5% of the clean boundary's, and our margin for a real change is twice that. Without the refined run, what the guests add in the main method moved by a median 0.2% of the clean boundary's resistance, and by at most 3%, in 51 cells of 19 cases. A null test at copper's coherent twin was then 3.6% off, so without that run the margin is 7% at a boundary that reflects under a tenth.", "lab_check": "We found no usable measurement of what a known amount of an impurity adds to a boundary's resistance. On elemental metals' clean boundaries this method missed its lab check, as in earlier studies, since real polycrystals resisted up to several times as much.", "the_dilute_site": {"about": "In r²SCAN, PBEsol and RPBE, on r²SCAN's structures, scaled to each method's lattice, at a fixed length and at 0 K. A negative energy favours the boundary over the guest's lowest site in the bulk. In 20 tests, twice the area moved such an energy by about 0.04 eV on average (3 to 6% of the mean size), and by 0.2 eV at most. The lab check above isn't of these energies.", "sort": "an added atom", "distance_from_the_boundary's_plane_A": 0.08, "segregation_energy_eV": {"r²SCAN": -0.75, "PBEsol": -0.71, "RPBE": -0.68}}, "by_coverage": [{"guests_per_nm2": 1.21, "guests'_spacing_along_their_rows_and_between_those_A": [8.6, 9.6], "doubts": ["Some of these results are doubtful; see the notes after them."], "results": {"r²SCAN": {"specific_resistance_fOhm_m2": 0.724, "conductance_per_fOhm_m2": 0.8174, "perfect_crystal's_ballistic_conductance_per_fOhm_m2": 2.0, "percent_of_channels_reflected": 59.2, "program's_estimate_of_the_k_sum's_error_in_the_conductance_percent": 0.9}, "PBEsol": {"specific_resistance_fOhm_m2": 0.695, "conductance_per_fOhm_m2": 0.8399, "perfect_crystal's_ballistic_conductance_per_fOhm_m2": 2.02, "percent_of_channels_reflected": 58.4, "program's_estimate_of_the_k_sum's_error_in_the_conductance_percent": 1.0}, "LAK": {"specific_resistance_fOhm_m2": 0.78, "conductance_per_fOhm_m2": 0.7771, "perfect_crystal's_ballistic_conductance_per_fOhm_m2": 1.97, "percent_of_channels_reflected": 60.6, "program's_estimate_of_the_k_sum's_error_in_the_conductance_percent": 0.9}, "PBEsol+SOC": {"specific_resistance_fOhm_m2": 0.719, "conductance_per_fOhm_m2": 0.8052, "perfect_crystal's_ballistic_conductance_per_fOhm_m2": 1.91, "percent_of_channels_reflected": 57.9, "program's_estimate_of_the_k_sum's_error_in_the_conductance_percent": 1.0}}, "clean_boundary's_specific_resistance_fOhm_m2": {"r²SCAN": 0.755, "PBEsol": 0.724, "LAK": 0.816, "PBEsol+SOC": 0.743}, "added_resistance_fOhm_m2": {"r²SCAN": -0.031, "PBEsol": -0.029, "LAK": -0.037, "PBEsol+SOC": -0.024}, "added_as_percent_of_the_clean": {"r²SCAN": -4, "PBEsol": -4, "LAK": -5, "PBEsol+SOC": -3}, "agreement": "All 4 methods with a value have it lower the resistance, by 3% to 5%.", "in_r²SCAN": {"guest's_neighbours_within_1.25_times_its_shortest_bonds_A": {"Ir": [1.73, 1.75]}, "widening_over_the_clean_boundary_A": 0.03, "grains'_slide_from_the_start_A": 0.01, "largest_change_in_a_distance_under_3.5_A_from_the_start_A": 0.01, "guest's_Bader_charge_e": -0.04}, "notes_on_the_results": {"doubts": ["In r²SCAN and PBEsol and LAK and PBEsol+SOC this cell or the clean one lacks the second, refined self-consistent run, so their difference is less sure."]}}, {"guests_per_nm2": 3.62, "guests'_spacing_along_their_rows_and_between_those_A": [4.7, 5.9], "doubts": ["Some of these results are doubtful; see the notes after them."], "results": {"r²SCAN": {"specific_resistance_fOhm_m2": 0.701, "conductance_per_fOhm_m2": 0.8335, "perfect_crystal's_ballistic_conductance_per_fOhm_m2": 2.0, "percent_of_channels_reflected": 58.4, "program's_estimate_of_the_k_sum's_error_in_the_conductance_percent": 0.8}, "PBEsol": {"specific_resistance_fOhm_m2": 0.676, "conductance_per_fOhm_m2": 0.8539, "perfect_crystal's_ballistic_conductance_per_fOhm_m2": 2.02, "percent_of_channels_reflected": 57.7, "program's_estimate_of_the_k_sum's_error_in_the_conductance_percent": 0.9}, "LAK": {"specific_resistance_fOhm_m2": 0.747, "conductance_per_fOhm_m2": 0.7975, "perfect_crystal's_ballistic_conductance_per_fOhm_m2": 1.97, "percent_of_channels_reflected": 59.6, "program's_estimate_of_the_k_sum's_error_in_the_conductance_percent": 0.9}, "PBEsol+SOC": {"specific_resistance_fOhm_m2": 0.707, "conductance_per_fOhm_m2": 0.8129, "perfect_crystal's_ballistic_conductance_per_fOhm_m2": 1.91, "percent_of_channels_reflected": 57.4, "program's_estimate_of_the_k_sum's_error_in_the_conductance_percent": 1.0}}, "clean_boundary's_specific_resistance_fOhm_m2": {"r²SCAN": 0.755, "PBEsol": 0.724, "LAK": 0.816, "PBEsol+SOC": 0.743}, "added_resistance_fOhm_m2": {"r²SCAN": -0.054, "PBEsol": -0.048, "LAK": -0.069, "PBEsol+SOC": -0.037}, "added_as_percent_of_the_clean": {"r²SCAN": -7, "PBEsol": -7, "LAK": -8, "PBEsol+SOC": -5}, "agreement": "All 4 methods with a value have it lower the resistance, by 5% to 8%.", "in_r²SCAN": {"guest's_neighbours_within_1.25_times_its_shortest_bonds_A": {"Ir": [1.72, 1.77, 2.05]}, "widening_over_the_clean_boundary_A": 0.13, "grains'_slide_from_the_start_A": 0.12, "largest_change_in_a_distance_under_3.5_A_from_the_start_A": 0.46, "guest's_Bader_charge_e": -0.08}, "notes_on_the_results": {"doubts": ["In r²SCAN and PBEsol and LAK and PBEsol+SOC this cell or the clean one lacks the second, refined self-consistent run, so their difference is less sure."]}}], "the_boundary": {"about": "In r²SCAN, for the clean boundary in the periodic bicrystal. A bond joins atoms within 3.28 Å. An atom is disturbed if its neighbours lie, as a root mean square, over a tenth of the shortest bond from their places in either grain.", "lattice_constants_A": [3.845, 3.845, 3.845], "energy_J_m2": 1.521, "excess_volume_A3_per_A2": 0.28, "repeat's_area_A2": 27.7, "the_boundary's_plane_is": "a glide plane", "disturbed_atoms_per_nm2": 36.2, "net_bonds_missing_per_nm2": 28.9, "shortest_distances_A": {"bicrystal": {"Ir–Ir": 2.52}, "bulk": {"Ir–Ir": 2.72}}}, "structure_at_3.62_guests_per_nm2": {"guest's_place_among_the_atoms_between_counted_from_0": 18, "repeat_in_the_plane_A": [[4.4398, 4.1531, 0.0], [-2.2199, 4.1531, 0.0]], "lower_crystal": {"fills_the_heights_below_A": 3.227, "vectors_A": [[-2.2199, 4.1531, 0.0], [-4.4398, -4.1531, 0.0], [0.0, -2.6698, 0.5138]], "atoms_A": [["Ir", -0.562, 2.822, 6.566]]}, "atoms_between_A": [["Ir", 1.658, 2.237, 3.478], ["Ir", -0.57, 3.717, 4.002], ["Ir", -0.565, 1.049, 4.506], ["Ir", 1.653, 6.677, 5.033], ["Ir", 1.653, 4.01, 5.543], ["Ir", -0.568, 5.496, 6.044], ["Ir", -0.563, 2.827, 6.576], ["Ir", 3.877, 4.312, 7.071], ["Ir", 1.652, 5.793, 7.589], ["Ir", 1.66, 3.12, 8.108], ["Ir", -0.561, 4.606, 8.624], ["Ir", -0.557, 1.922, 9.126], ["Ir", 1.647, 7.573, 9.652], ["Ir", 1.654, 4.907, 10.165], ["Ir", 1.675, 2.242, 10.702], ["Ir", -0.545, 3.716, 11.137], ["Ir", 3.82, 5.121, 11.725], ["Ir", 1.72, 6.714, 12.109], ["H", -0.461, 4.221, 12.777], ["Ir", 0.694, 2.593, 13.244], ["Ir", 0.606, 5.22, 13.779], ["Ir", 2.903, 3.82, 14.122], ["Ir", 2.888, 6.451, 14.664], ["Ir", 0.632, 0.822, 15.227], ["Ir", 0.649, 3.469, 15.734], ["Ir", 0.653, 6.153, 16.255], ["Ir", 2.868, 4.662, 16.74], ["Ir", -1.567, 3.18, 17.251], ["Ir", 0.639, 1.698, 17.794], ["Ir", 0.641, 4.377, 18.301], ["Ir", 2.871, 2.892, 18.792], ["Ir", 2.863, 5.555, 19.324], ["Ir", -1.581, 4.07, 19.832], ["Ir", 0.645, 2.59, 20.338], ["Ir", 0.646, 5.265, 20.864], ["Ir", 2.86, 3.78, 21.376], ["Ir", 2.868, 6.453, 21.89]], "upper_crystal": {"fills_the_heights_above_A": 22.145, "vectors_A": [[2.2199, -4.1531, 0.0], [4.4398, 4.1531, 0.0], [0.0, 2.6698, 0.5138]], "atoms_A": [["Ir", 2.868, 2.885, 18.806]]}}, "run_times": ["r²SCAN relaxation between two leads, in our DFT code (64 atoms): 19 s on one H200.", "r²SCAN relaxation of a bicrystal and its third vector, in our DFT code, 2 runs (144 to 145 atoms): 160 to 498 s each on 32 vCPUs (AMD EPYC 9755).", "r²SCAN relaxation between two leads, in our DFT code, 2 runs (65 to 193 atoms): 519 to 1,751 s each on 32 vCPUs (AMD EPYC 9755).", "r²SCAN transmission in our DFT code, in which at least one calculation stopped for want of memory: 1,747 s on 32 vCPUs (AMD EPYC 9755).", "r²SCAN transmission in our DFT code (283 atoms): 556 s on one H100.", "PBEsol transmission in our DFT code, in which at least one calculation stopped for want of memory (283 atoms): 1,505 s on 32 vCPUs (AMD EPYC 9755).", "PBEsol transmission in our DFT code (283 atoms): 495 s on one H100.", "LAK transmission in our DFT code, in which at least one calculation stopped for want of memory: 1,365 s on 32 vCPUs (AMD EPYC 9755).", "LAK transmission in our DFT code (283 atoms): 560 s on one H100.", "transmission in our DFT code, with no result as it ran out of memory: 178 s on one H100.", "PBEsol+SOC transmission in our DFT code, in which at least one calculation stopped for want of memory: 3 s on 32 vCPUs (AMD EPYC).", "PBEsol+SOC transmission in our DFT code, 3 runs (94 to 283 atoms): 243 to 4,980 s each on one H100.", "r²SCAN transmission in our DFT code, 2 runs (94 to 95 atoms): 1,528 to 1,930 s each on 32 vCPUs (AMD EPYC 9755).", "PBEsol transmission in our DFT code, 2 runs (94 to 95 atoms): 1,467 to 1,575 s each on 32 vCPUs (AMD EPYC 9755, Intel Xeon).", "LAK transmission in our DFT code, 2 runs (94 to 95 atoms): 661 to 2,129 s each on 32 vCPUs (AMD EPYC, AMD EPYC 9755).", "r²SCAN relaxation of a bicrystal and its third vector, in our DFT code, 2 runs (48 to 49 atoms): 71 to 304 s each on 16 vCPUs (Intel Xeon 6975P-C)."]}